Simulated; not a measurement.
{"material": "5 layers of WS₂, stacked as AbA BcB AbA BaB AcA", "series": ["5 layers of WS₂: the stacking changes"], "method": "Plane-wave PAW DFT in VASP, with static nuclei and a dipole correction, for a free-standing stack. It's relaxed in r²SCAN+rVV10 at 380 eV and 12×12 k-points, and again in each of rev-vdW-DF2, optB86b-vdW and LDA, on that method's own lattice. The lattice is the lone layer's. HSE06-D3(BJ) gives single points on the r²SCAN+rVV10 structures, at 350 eV and 6×6 k-points. Levels are generalised Kohn–Sham ones, on the mesh and the lines of symmetry, or for HSE06 on its mesh and at the main method's edges and valleys. Spin–orbit coupling is left out unless it's named, and starts with spin were tried in r²SCAN+rVV10. Each layer's type of structure is assumed, and it may never have been made in that form. The stacking is chosen, and keeps its threefold symmetry. It needn't be the lowest. The FFT grids are set by hand, so that compared runs share them, and VASP warns wherever one is under its accurate size.", "definitions": "A stacking's letters are its planes' sites from the bottom, with capitals for the anions and a space between layers. Two layers are parallel if the sites run the same way from the first plane of each to its second. The binding energy is against the layers alone on the same lattice, per area of one interface, and a spacing is between the facing planes of atoms. The potential's step is the electrostatic potential in the vacuum above less that below, and so is positive where the dipole points up. An electron's vacuum level is that much higher below than above. The polarisation is the dipole per area, which is ε₀ times the step. The moved electrons are those that cross the middle of a gap as the layers are put together.", "known_errors": ["Against measurements, r²SCAN+rVV10's mean absolute error, as a share of their mean, is 16% for the steps of BN's and four dichalcogenides' parallel stacks of 2 to 6 layers (chiefly Wang et al., arXiv:2108.07659, and Cao et al., arXiv:2407.20303; 14 values, mostly too low; 18% in changes between like cases, with 13 of 16 the right way; mark met); 0.3% for hexagonal layers' lattice constants, against their bulk crystals' (11 values, mostly too high; 2.2% in changes between like cases, with 53 of 53 the right way; mark met); 1.6% for the distances between layers' middles, against their bulk crystals' (13 values, mostly too high; 3.4% in changes between like cases, with 67 of 67 the right way; mark met). The marks are our own, and were set beforehand.", "r²SCAN+rVV10's steps are 10% off measured ones in bilayers and 20% in thicker stacks, for BN and dichalcogenides. It puts MoS₂'s above those of WS₂, MoSe₂ and WSe₂, where the one study of all four puts it lowest.", "The LDA has no long-range dispersion. Its binding energies in an early sample of bilayers differ from r²SCAN+rVV10's by 34% (144 cases, mostly below, and 50% at worst).", "Band edges and gaps weren't checked against measurements. These methods' gaps, HSE06's included, are usually under a free layer's quasiparticle gap."], "layers": [{"layer": "WS₂", "structure": "trigonal prismatic (H)", "r²SCAN+rVV10": {"own_lattice_constant_A": 3.173, "strain_percent": 0.0, "size_of_its_own_step_V": 0.0}}], "each_layer_against_the_one_below": ["parallel", "parallel", "antiparallel", "parallel"], "lattice_constant_A": {"r²SCAN+rVV10": 3.173, "rev-vdW-DF2": 3.17, "optB86b-vdW": 3.168, "LDA": 3.131}, "binding_energy_meV_per_A2": {"r²SCAN+rVV10": 22.42, "LDA": 12.24}, "spacings_from_the_bottom_A": {"r²SCAN+rVV10": [3.128, 3.119, 3.127, 3.128], "rev-vdW-DF2": [3.051, 3.05, 3.056, 3.051], "optB86b-vdW": [3.067, 3.066, 3.075, 3.068], "LDA": [2.937, 2.944, 2.95, 2.939]}, "potential's_step_mV": {"r²SCAN+rVV10": -53.2, "rev-vdW-DF2": -61.0, "optB86b-vdW": -57.3, "LDA": -80.7, "HSE06-D3(BJ)": -47.4}, "methods_agree_on_its_sign": "yes", "polarisation_pC_per_m": {"r²SCAN+rVV10": -0.471, "rev-vdW-DF2": -0.54, "optB86b-vdW": -0.507, "LDA": -0.715, "HSE06-D3(BJ)": -0.42}, "rise_of_the_mean_potential_at_the_atoms_from_each_layer_to_the_next_mV": {"r²SCAN+rVV10": [-46.2, 54.5, -0.3, -60.5], "rev-vdW-DF2": [-51.5, 59.9, -0.1, -68.3], "rev-vdW-DF2 with spin–orbit coupling": [-50.8, 59.1, -0.1, -67.7], "optB86b-vdW": [-48.8, 56.3, -0.1, -63.7], "LDA": [-65.6, 76.4, 0.1, -90.0], "HSE06": [-41.4, 48.8, -0.2, -54.3]}, "electrons_moved_up_across_each_gap_1e12_per_cm2": {"r²SCAN+rVV10": [1.66, -1.7, 0.0, 1.71]}, "gap_eV": {"r²SCAN+rVV10": 1.243, "rev-vdW-DF2": 1.069, "rev-vdW-DF2 with spin–orbit coupling": 0.985, "optB86b-vdW": 1.101, "LDA": 0.943, "HSE06": 1.7}, "valence_and_conduction_edges_against_the_vacuum_above_eV": {"r²SCAN+rVV10": [-5.359, -4.115], "rev-vdW-DF2": [-5.401, -4.332], "rev-vdW-DF2 with spin–orbit coupling": [-5.395, -4.41], "optB86b-vdW": [-5.368, -4.267], "LDA": [-5.332, -4.389], "HSE06": [-5.558, -3.858]}, "their_places": {"r²SCAN+rVV10": ["Γ, with 8%, 34%, 34%, 20% and 5% on the layers from the bottom", "0.53 of the way from Γ to K, with 6%, 15%, 38%, 33% and 8% on the layers from the bottom"], "rev-vdW-DF2 with spin–orbit coupling": ["Γ, with 8%, 35%, 34%, 19% and 5% on the layers from the bottom", "0.53 of the way from Γ to K, with 15%, 26%, 45%, 12% and 2% on the layers from the bottom"], "HSE06": ["Γ, with 8%, 32%, 35%, 20% and 5% on the layers from the bottom", "0.53 of the way from Γ to K, with 6%, 16%, 38%, 32% and 8% on the layers from the bottom"]}, "r²SCAN+rVV10_structure": {"cell_A": [[2.7482, -1.5867, 0.0], [2.7482, 1.5867, 0.0], [0.0, 0.0, 43.0]], "fractional_positions": {"S": "0.0000 0.0000 0.1727; 0.0000 0.0000 0.2455; 0.3333 0.3333 0.3182; 0.3333 0.3333 0.3910; 0.0000 0.0000 0.4635; 0.0000 0.0000 0.5363; 0.3333 0.3333 0.6090; 0.3333 0.3333 0.6818; 0.0000 0.0000 0.7546; 0.0000 0.0000 0.8273", "W": "0.3333 0.3333 0.2091; 0.6667 0.6667 0.3546; 0.3333 0.3333 0.4999; 0.0000 0.0000 0.6454; 0.6667 0.6667 0.7910"}}, "run_times": ["r²SCAN+rVV10 relaxation in VASP, 3 runs (3 atoms): 62 to 98 s each on 8 vCPUs (AMD EPYC).", "r²SCAN+rVV10 relaxation in VASP (15 atoms): 1,131 s on 16 vCPUs (AMD EPYC).", "r²SCAN+rVV10 single point and bands in VASP (15 atoms): 506 s on 32 vCPUs (AMD EPYC).", "rev-vdW-DF2 relaxation in VASP, 3 runs (3 to 15 atoms): 80 to 378 s each on 8 vCPUs (AMD EPYC).", "rev-vdW-DF2 single point and bands in VASP (15 atoms): 252 s on 16 vCPUs (AMD EPYC).", "rev-vdW-DF2 single point and bands with spin–orbit coupling in VASP (15 atoms): 912 s on 32 vCPUs (AMD EPYC).", "optB86b-vdW relaxation in VASP, 3 runs (3 to 15 atoms): 68 to 1,182 s each on 8 vCPUs (AMD EPYC).", "optB86b-vdW single point and bands in VASP (15 atoms): 331 s on 16 vCPUs (AMD EPYC).", "LDA relaxation in VASP, 3 runs (3 to 15 atoms): 35 to 699 s each on 8 vCPUs (AMD EPYC).", "LDA single point and bands in VASP (15 atoms): 209 s on 16 vCPUs (AMD EPYC).", "r²SCAN+rVV10 single points with spin in VASP (15 atoms): 1,126 s on 16 vCPUs (AMD EPYC).", "r²SCAN+rVV10 single points of the layers, together and alone, in VASP (15 atoms): 726 s on 16 vCPUs (AMD EPYC).", "HSE06-D3(BJ) single point in VASP (15 atoms): 1,420 s on 32 vCPUs (AMD EPYC)."]}